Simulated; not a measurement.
{"formula": "CaFe2O4", "space_group": "Cmcm", "property": "lattice thermal conductivity", "of": {"temperature_K": 600}, "method": {"name": "the phonons' Boltzmann equation with three-phonon, four-phonon and isotope scattering but none by spins, and wave-like tunnelling between branches, on forces from r²SCAN+U", "program": "The DFT code, phono3py 4.13 and FourPhonon 1.3, with our own scripts for the force constants", "known_error": "In our test of r²SCAN near 300 K on 7 crystals with such strongly damped phonons, it was typically a factor of 1.4 from the measured value, and mostly too low. None of those was a metal or a magnet, or held hydrogen."}, "notes": ["The crystal is taken as perfectly ordered, and any mixing of its elements on one kind of site, as in a solid solution, would usually lower the conductivity, and greatly if their masses differ widely.", "The conductivity is a mean over directions, for the perfect lattice as it is at 0 K, whether or not that survives to this temperature.", "The force constants were fitted to the forces in 50 randomly displaced supercells, with Born charges found by perturbation theory with PBEsol+U, on the crystal as relaxed in that, with a U of 3.5 eV on Fe.", "The strongest bonds set the cubic forces' share, which says little of a loosely held atom.", "The carriers' medians are weighted by the heat that each mode carries, and that of the free path needn't be the product of the other two. These medians follow whichever modes still carry the heat, so more scattering can raise them.", "Branches are counted from the lowest at each wavevector.", "The phonons' mesh has 650 wavevectors, and a listed mode's share of the heat is that of all its equivalent wavevectors together. The modes nearest Γ also stand for the longer waves that the mesh misses, so their shares, and those of the lowest frequencies, depend on the mesh. The four-phonon rates are sampled at random, so the lifetime and share of a mode that is scattered mostly that way can be far off.", "Tunnelling between branches is in the conductivity, and is left out of the shares of the heat and of the medians.", "An element's sites are numbered in the order in which the structure lists them.", "The heat capacity and the diffusivity too are the vibrations' alone.", "Wavevectors q are in the reciprocal axes of the conventional cell.", "The remaining notes are on the crystal's structure and ground state.", "In our tests on oxides, the gap in r²SCAN with a U missed measured ones by 0.5 eV on average, and was about as often too wide as too narrow.", "r²SCAN+U can choose the wrong magnetic order, or give one to a crystal that really has none."], "caution": "Some of these results are doubtful; see the notes after them.", "values": {"conductivity_W_per_m_K": 3.3, "conductivity_by_axis_W_per_m_K": {"a": 3.5, "b": 3.2, "c": 3.2}, "isotopically_pure_conductivity_W_per_m_K": 3.3, "conductivity_in_100_nm_grains_W_per_m_K": 2.9, "conductivity_by_axis_within_one_100_nm_grain_W_per_m_K": {"a": 3.2, "b": 2.7, "c": 2.7}, "frequency_below_which_heat_is_carried_in_100_nm_grains_cm-1": {"50%": 115, "90%": 324}, "percent_of_heat_by_the_lowest_three_branches_in_100_nm_grains": 49, "lattice_thermal_diffusivity_mm2_per_s": 0.91, "isochoric_heat_capacity_MJ_per_m3_K": 3.63, "heat_carriers": {"median_free_path_nm": 7.5, "median_speed_km_per_s": 3.8, "median_lifetime_ps": 1.8, "percent_of_heat_capacity_that_carries_half_the_heat": 0.68}, "frequency_below_which_heat_is_carried_cm-1": {"50%": 89, "90%": 297}, "percent_of_heat_by_frequency_cm-1": {"0 to 50": 18, "50 to 100": 35, "100 to 150": 14, "150 to 200": 10, "200 to 250": 9, "250 to 300": 4, "300 to 350": 3, "350 to 400": 2, "over 400": 5}, "percent_of_heat_by_branch": {"1": 15, "2": 22, "3": 20, "4": 5, "5": 5, "6": 1, "7 to 42": 31}, "modes_that_carry_the_most_heat": [{"branch": 3, "at": "q = (0, 1/5, 0)", "equivalent_wavevectors": 2, "frequency_cm-1": 52, "speed_km_per_s": 7.7, "lifetime_ps": 13, "percent_of_heat": 4.6}, {"branch": 3, "at": "q = (0, 1/5, 1/5)", "equivalent_wavevectors": 4, "frequency_cm-1": 76, "speed_km_per_s": 7.8, "lifetime_ps": 6.1, "percent_of_heat": 3.8}, {"branch": 3, "at": "q = (0, 0, 1/5)", "equivalent_wavevectors": 2, "frequency_cm-1": 52, "speed_km_per_s": 7.8, "lifetime_ps": 11, "percent_of_heat": 3.7}, {"branch": 2, "at": "q = (1/13, 1/5, 1/5)", "equivalent_wavevectors": 8, "frequency_cm-1": 60, "speed_km_per_s": 4.5, "lifetime_ps": 5.8, "percent_of_heat": 2.4}, {"branch": 2, "at": "q = (0, 1/5, 1/5)", "equivalent_wavevectors": 4, "frequency_cm-1": 38, "speed_km_per_s": 3.8, "lifetime_ps": 16, "percent_of_heat": 2.4}, {"branch": 2, "at": "q = (1/13, 1/5, 0)", "equivalent_wavevectors": 4, "frequency_cm-1": 50, "speed_km_per_s": 4.5, "lifetime_ps": 9.7, "percent_of_heat": 2.3}, {"branch": 2, "at": "q = (0, 0, 1/5)", "equivalent_wavevectors": 2, "frequency_cm-1": 30, "speed_km_per_s": 4.4, "lifetime_ps": 20, "percent_of_heat": 2.3}, {"branch": 1, "at": "q = (0, 0, 1/5)", "equivalent_wavevectors": 2, "frequency_cm-1": 27, "speed_km_per_s": 4.0, "lifetime_ps": 23, "percent_of_heat": 2.1}], "heat_capacity_weighted_anharmonic_linewidth_percent_of_frequency": 7.2, "cubic_forces_at_classical_thermal_displacements_percent_of_harmonic": 21, "four_phonon_percent_of_heat_carrying_phonons_scattering": 17, "tunnelling_percent_of_conductivity": 26}, "structure": {"cell": {"a": 3.035, "b": 9.882, "c": 10.001}, "sites": [["Ca", "4c", 0, 0.1116, 0.25], ["Fe", "8f", 0, 0.3653, 0.0719], ["O", "4a", 0, 0, 0], ["O", "4c", 0, 0.439, 0.25], ["O", "8f", 0, 0.2678, 0.6075]], "relaxed_in": "r²SCAN+U (U = 2.5 eV on Fe)", "starting_structure": "a calculated one from the Materials Project"}, "ground_state": {"method": "r²SCAN+U", "program": "dft", "energy_above_hull_meV_per_atom": 21, "magnetic_order": "antiferromagnetic"}, "notes_on_the_results": {"notes": ["The forces are those of the antiferromagnetic state that was calculated, at 0 K. Its spins then have less symmetry than the crystal, so the fit averages the force constants over their domains, and misses the harmonic forces by 0.3%. Heat that the spins carry is left out, and so is their scattering of phonons. That scattering would lower the lattice's part, above all where the spins are disordered. In our test at 300 K, MnF₂, MnO and MnTe, and NiO and Fe₂O₃ with a U, came out at 0.7 to 1.4 times their measured conductivities, but Cr₂O₃ at 3.4 times.", "The conductivity would be 17% higher without four-phonon scattering, and 1% lower in the relaxation-time approximation.", "Our own correction for the longest sound waves, which phono3py's mesh samples poorly, gives 10% of the conductivity.", "The grains' walls are taken to scatter every phonon. The conductivity in grains includes 0.87 W/(m K) of tunnelling, which was calculated again with the walls' scattering added to the modes' widths. The values by axis within one grain include tunnelling.", "Tunnelling isn't calculated again for the mean values without four-phonon scattering and with one isotope of each element, but is held at 0.87 W/(m K).", "By the fitted force constants, the lowest optical mode at Γ is 91 cm⁻¹, moving the atoms mostly along a, with 88% of its kinetic energy on Fe and 12% on O; and the lowest mode of the waves that double the cell, at q = (0, 0, 1/2), is 64 cm⁻¹, moving the atoms mostly along a, with 65% of its kinetic energy on Fe, 23% on O (13% on O3) and 13% on Ca. A mode can be low because its atoms are heavy, so these shares needn't show which atom is held most loosely.", "At 600 K its phonons are strongly damped. Heat then also shifts their frequencies, which is left out, and can change the value by a third or more.", "A separate calculation of its harmonic spectrum, by frozen waves, found no imaginary mode at its own wavevectors.", "The remaining notes are on the crystal's structure and ground state.", "The crystal lies 21 meV per atom above another structure of this formula, one from the Materials Project in space group Pnma.", "In its magnetic order, a distortion shifts atoms by up to 0.02 Å, which is averaged out in the structure that is given."]}, "run_times": {"this_property": ["Drawing of randomly displaced supercells: 2 s on 4 vCPUs (AMD EPYC).", "r²SCAN+U single point, 54 runs (spin-polarised): from 12 s (84 atoms, 4 k-points) to 79 s (140 atoms, 2 k-points) on 16 vCPUs, summing to 33 min.", "PBEsol+U single point (28 atoms, 40 k-points, spin-polarised): 22 s on 4 vCPUs (AMD EPYC).", "PBEsol+U single point (28 atoms, 126 k-points, spin-polarised): 19 s on 16 vCPUs (AMD EPYC).", "PBEsol+U relaxation (28 atoms, 40 k-points, spin-polarised, 6 steps): 15 s on 16 vCPUs (AMD EPYC).", "PBEsol+U single point with band energies, 3 runs (28 atoms, 126 k-points, spin-polarised): from 17 s (bands at 15 k-points) to 50 s (bands at 89 k-points) on 16 vCPUs, summing to 97 s.", "PBEsol+U DFPT permittivity and Born charges with their ground state (28 atoms, 48 k-points, further k-points of its own for the field's response, spin-polarised): 80 s on 16 vCPUs (AMD EPYC).", "phono3py and FourPhonon, phonon Boltzmann transport with three-phonon scattering and randomly sampled four-phonon processes, after a fit of force constants to given forces (14 atoms, 650 three-phonon q-points): 3.9 min on 16 vCPUs (AMD EPYC).", "Together these used 11 vCPU-hours."]}}